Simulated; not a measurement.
{"formula": "Sc2Zn5Sn", "space_group": "Cmcm", "property": "Mössbauer parameters", "of": {"nucleus": "119Sn"}, "method": {"name": "r²SCAN", "program": "dft", "known_error": "In our tests its isomer shifts missed 27 measured ones by 0.12 mm/s on average, and its splittings were typically a quarter off, and too large for tin(II)."}, "notes": ["The parameters are for atoms at rest. Velocities are for the γ ray of 23.87 keV. The splitting has the sign of eQVzz, for the excited level's tabulated quadrupole moment Q of −132 mb (Stone, IAEA, INDC(NDS)-0833, 2021).", "The isomer shift is against CaSnO₃ or SnO₂, from the density at the nucleus by a straight line that is fitted to the measured shifts of 27 sites. How well it ranks similar crystals hasn't been tested.", "Spin–orbit coupling is left out, which can move the gradients at and beside Sn. In our tests it moved some heavy elements' by next to nothing, and Bi's in Bi₂Se₃ by over half."], "structure": {"cell": {"a": 4.116, "b": 15.678, "c": 8.812}, "sites": [["Sc", "4a", 0, 0, 0], ["Sc", "4c", 0, 0.1965, 0.25], ["Zn", "4c", 0, 0.3813, 0.25], ["Zn", "8f", 0, 0.1922, 0.6064], ["Zn", "8f", 0, 0.3486, 0.5242], ["Sn", "4c", 0, 0.545, 0.25]], "relaxed_in": "r²SCAN", "starting_structure": "a calculated one from the Alexandria database"}, "values": {"sites": {"Sn": {"isomer_shift_mm_per_s": 1.7, "quadrupole_splitting_mm_per_s": 0.16, "Vzz_1e21_V_per_m2": -1.87, "asymmetry": 0.18, "Vzz_axis": "along a"}}}, "ground_state": {"method": "r²SCAN", "program": "dft", "energy_above_hull_meV_per_atom": 12, "magnetic_order": "none"}, "notes_on_the_results": {"notes": ["At Sn, a coarser mesh of k-points changes the quadrupole splitting by 0.01 mm/s.", "By Löwdin's projections, Sn's valence shell holds 1.54 s and 3.81 p electrons, of which the p orbital along the axis of Vzz holds 1.25 electrons, and the two across it 1.28 each on average. These counts move charge from anions to cations, so they compare only between sites with like neighbours, and to about 0.03 electron. In our tests an imbalance of under 0.2 electron followed the gradient poorly. In a few test crystals an s electron was worth about +3.6 mm/s of shift, and a p electron −0.4."]}, "run_times": {"this_property": ["r²SCAN single point with electric field gradients, 2 runs (16 atoms): 20 s (400 k-points) and 28 s (640 k-points) on 16 vCPUs (AMD EPYC).", "r²SCAN single point (16 atoms, 400 k-points): 30 s on 16 vCPUs (AMD EPYC).", "Together these used 21 vCPU-minutes."]}}